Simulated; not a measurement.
{"formula": "CePO4", "space_group": "P2_1/c", "property": "the elastic constants, and the bulk, shear and Young's moduli", "method": {"name": "small strains, starting from the crystal as relaxed in AM05", "program": "VASP 6.6.1", "run_in": "AM05", "as_run": ["VASP strained the relaxed crystal, in AM05."], "in_general": "The cell is strained slightly along each independent direction, its atoms are relaxed, and the elastic constants are read from the stresses, in the ground state's own method and magnetic order. The moduli are Hill's means for a dense polycrystal at 0 K. They say how a perfect crystal gives at first, and nothing of when it yields or breaks. Our DFT code, VASP or ABINIT gives the forces and stresses, and our own scripts fit the constants to them. Outside our DFT code they also relax the atoms, and they correct VASP's stress for its cutoff.", "caveats": ["The ground state's runs didn't search the filling of the open d or f shell, so a state of lower energy, perhaps with a gap, may have been missed."]}, "notes": ["VASP strained the relaxed crystal, in AM05."], "values": {"bulk_modulus_in_GPa": null, "shear_modulus_in_GPa": null, "Young's_modulus_in_GPa": null}, "structure": {"cell": {"a": 6.432, "b": 7.022, "c": 8.184, "beta": 125.98}, "sites": [["Ce", "4e", 0.1839, 0.158, 0.2848], ["P", "4e", 0.3079, 0.6624, 0.1956], ["O", "4e", 0.1156, 0.6683, 0.6181], ["O", "4e", 0.1909, 0.5048, 0.2501], ["O", "4e", 0.3351, 0.6044, 0.0266], ["O", "4e", 0.4153, 0.213, 0.1268]], "relaxed_in": "AM05", "starting_structure": "a measured one from the Crystallography Open Database"}, "notes_on_the_results": {"notes": ["Stiffness: no result. A strained cell's calculation didn't finish."]}, "run_times": {"this_calculation": ["The learned potential PET-OMat, finite-difference Hessian to precondition DFT's relaxation, 6 runs (24 atoms): 19 to 22 s each on 4 vCPUs (AMD EPYC), summing to 2.0 min.", "VASP, AM05 relaxation in a fixed cell for the elastic constants, 2 runs (24 atoms, 448 k-points, spin-polarised, 4 steps): 2.8 to 4.7 h each on 32 vCPUs (AMD EPYC).", "VASP, AM05 relaxation in a fixed cell for the elastic constants, unfinished (24 atoms, 448 k-points, spin-polarised): 5.0 h on 32 vCPUs (Intel Xeon).", "Together these used 401 vCPU-hours."]}}